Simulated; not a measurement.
{"formula": "LaIrSi", "space_group": "P4/nmm", "property": "relaxed structure and formation energy", "method": {"name": "r²SCAN", "program": "our DFT code", "known_error": "On layered and molecular crystals in our tests, it missed measured formation enthalpies by 0.09 eV per atom on average, and without dispersion forces made volumes 4% too large. Its competing phases and elements may have used any of our builds. Put on one zero, their energies agreed within 0.13 meV per atom in nine of ten, but about one magnetic run in fifty ended in another state."}, "notes": ["A learned potential took the relaxation's first steps, and DFT finished it. No distortion of lower symmetry was looked for, except any that an order of spins or orbitals brings, so the crystal may be unstable against one.", "The values with spin–orbit coupling rest on a further run, with no atom moved. All the others leave it out. In our tests on six compounds, our DFT code and VASP differed by 0.01 eV per atom on average in the coupling's effect on the formation energy.", "The hull is built from a list of measured and predicted phases of these elements, in the same method. Most of those were relaxed by a learned potential and then loosely by DFT, which in a few left the potential's cell as it was.", "In our tests the cohesive energies of 22 transition metals missed by 0.4 eV per atom on average, and a compound carries its elements' errors in proportion.", "The formation energy is relative to double hcp La, fcc Ir and diamond Si.", "In an intermetallic compound, boride, carbide or silicide of a transition metal, the gap in r²SCAN can be too wide as well as too narrow."], "caution": "Some of these results are doubtful; see the notes after them.", "values": {"formation_energy_eV_per_atom": -1.018, "energy_above_hull_meV_per_atom": 81, "cohesive_energy_eV_per_atom": 6.26, "band_gap_eV": 0.17, "gap_is_direct": false, "least_direct_gap_eV": 0.44, "density_g_per_cm3": 9.0, "volume_Å3_per_atom": 22.09, "magnetic_order": "none", "formation_energy_with_spin_orbit_eV_per_atom": -1.007, "band_gap_with_spin_orbit_eV": 0.21, "least_direct_gap_with_spin_orbit_eV": 0.43, "dimensions_of_bonding": 2, "is_polar": false, "nearest_neighbours_Å": {"Ir–Si": 2.43, "La–Si": 3.11}, "neighbours": {"La": "4 Si at 3.11 Å and 4 Ir at 3.20 Å", "Ir": "4 Si at 2.43 Å, 4 Ir at 2.89 Å and 4 La at 3.20 Å", "Si": "4 Ir at 2.43 Å and 4 La at 3.11 Å"}, "shortest_distances_of_other_pairs_Å": {"Si–Si": 3.91}, "lowest_mixture_of_other_formulas": [{"formula": "La3Ir4Si4", "space_group": "Immm", "share_of_atoms": 0.611, "formation_energy_eV_per_atom": -1.079, "structure_is_from": "OQMD"}, {"formula": "La3Ir2Si2", "space_group": "Cmcm", "share_of_atoms": 0.389, "formation_energy_eV_per_atom": -0.956, "structure_is_by_analogy": true}], "energy_above_that_mixture_meV_per_atom": 13}, "measured": ["Measured on LaSiIr (P213): band gap 0 eV (a metal, no gap).", "Measured on LaIrSi (LaIrSi (ZrOS) type, P213): band gap 0 eV (a metal, no gap).", "Measured on LaSiIr (P213): volume 21.47 Å³/atom (diffraction)."], "structure": {"origin_choice": 2, "cell": {"a": 4.091, "c": 7.919}, "sites": [["La", "2c", 0.25, 0.25, 0.3108], ["Ir", "2a", 0.75, 0.25, 0], ["Si", "2c", 0.25, 0.25, 0.8335]], "relaxed_in": "r²SCAN", "before_relaxation": {"source": "a calculated one from the Alexandria database", "space_group": "P4/nmm", "origin_choice": 2, "cell": {"a": 4.112, "c": 7.69}, "sites": [["La", "2c", 0.25, 0.25, 0.3185], ["Ir", "2a", 0.75, 0.25, 0], ["Si", "2c", 0.25, 0.25, 0.8245]]}}, "notes_on_the_results": {"notes": ["With a gap as narrow as this crystal's, r²SCAN can put the wrong valley lowest, as it does in Ge.", "The strongest bonds, judged by their lengths, form layers, and the shortest contact between those is La–Si at 4.14 Å.", "The crystal lies 81 meV per atom above another structure of this formula, a measured one (COD 2107015) in space group P2_13. That structure has a formation energy of −1.099 eV per atom and 22.0 Å³ per atom, and is listed with 12 atoms in its primitive cell. On its own mesh of k-points, that structure's gap is zero in r²SCAN.", "The relaxed crystal is itself among the listed phases, one built by analogy with a form of LaCoSi.", "No moments survive from a start with parallel spins.", "The band gap is indirect, from a point near k = (0.18, 0.02, 0.5) to a point near k = (0.43, 0.18, 0.5). The least direct gap lies at a point near k = (0.26, 0.26, 0). Here k is in the reciprocal axes of the conventional cell.", "Spin–orbit coupling changes the gap by at most a third, and on average narrows the direct gaps by under a third of the least one, so the bands are taken not to be inverted by it."]}, "run_times": {"relaxation_and_ground_state": ["The learned potential PET-MAD, first guess at the structure, which DFT may not use (6 atoms): 16 s on 4 vCPUs (Intel Xeon).", "Our DFT code, r²SCAN single point, 6 runs (6 atoms): from 6 s (100 k-points, light settings) to 12 s (512 k-points) on 4 vCPUs (Intel Xeon), summing to 50 s.", "Our DFT code, r²SCAN relaxation (6 atoms, 294 k-points, 7 steps): 17 s on 4 vCPUs (Intel Xeon).", "Our DFT code, r²SCAN single point with band energies, 4 runs (6 atoms, 192 k-points): from 7 s (bands at 7 k-points) to 11 s (bands at 110 k-points) on 4 vCPUs (Intel Xeon), summing to 38 s.", "Our DFT code, r²SCAN+SOC single point with band energies (6 atoms, 100 k-points, bands at 15 k-points): 14 s on 4 vCPUs (Intel Xeon).", "Our DFT code, r²SCAN+SOC single point with band energies (6 atoms, 100 k-points, with a search for the band edges over many further k-points): 5 s on 16 vCPUs (Intel Xeon).", "Together these used 10 vCPU-minutes."]}}